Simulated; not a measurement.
{"formula": "FeSi", "space_group": "P2_13", "property": "the elastic constants, and the bulk, shear and Young's moduli", "method": {"name": "small strains, starting from the crystal as relaxed in revTPSS", "program": "VASP 6.6.1", "run_in": "revTPSS", "as_run": ["VASP strained the relaxed crystal, in revTPSS."], "in_general": "The cell is strained slightly along each independent direction, its atoms are relaxed, and the elastic constants are read from the stresses, in the ground state's own method and magnetic order. The moduli are Hill's means for a dense polycrystal at 0 K. They say how a perfect crystal gives at first, and nothing of when it yields or breaks. Our DFT code, VASP or ABINIT gives the forces and stresses, and our own scripts fit the constants to them. Outside our DFT code they also relax the atoms, and they correct VASP's stress for its cutoff."}, "notes": ["VASP strained the relaxed crystal, in revTPSS."], "values": {"bulk_modulus_in_GPa": 247, "shear_modulus_in_GPa": 167, "Young's_modulus_in_GPa": 408}, "structure": {"cell": {"a": 4.397}, "sites": [["Fe", "4a", 0.1122, 0.1122, 0.1122], ["Si", "4a", 0.4084, 0.4084, 0.4084]], "relaxed_in": "revTPSS", "starting_structure": "a calculated one from the Materials Project"}, "notes_on_the_results": {"notes": ["Elastic constants in GPa (atoms relaxed under strains of about 1%): C₁₁ = 451, C₁₂ = 145, C₄₄ = 176.", "A polycrystal, by Hill's mean: bulk modulus 247 GPa, shear modulus 167 GPa, Young's modulus 408 GPa, Poisson's ratio 0.22."]}, "run_times": {"this_calculation": ["The learned potential PET-OMat, finite-difference Hessian to precondition DFT's relaxation, 2 runs (8 atoms): 10 s each on 4 vCPUs (AMD EPYC).", "VASP, revTPSS relaxation in a fixed cell for the elastic constants, 2 runs (8 atoms, 16×16×16 k-mesh, 3 steps): 35 to 40 min each on 32 vCPUs.", "Together these used 40 vCPU-hours."]}}